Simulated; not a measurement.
{"material": "amorphous Sb₁₇Te₄₇Se₃₆", "family": "infrared chalcogenide glasses", "design": {"base": "Te", "second": "Se", "second_percent": 36, "third": "Sb", "third_percent": 17, "fourth": null, "fourth_percent": 0}, "nominal_atomic_percent": {"Sb": 17.0, "Se": 36.0, "Te": 47.0}, "method": "One cell of this glass. A learned potential (a NEP) made a melt of about 100 atoms at 1400 K. The DFT code then cooled it on r²SCAN+rVV10's own forces, from 1200 to 300 K at 14 K/ps under 0.3 GPa, at Γ, with large-core PAW datasets, a cutoff of 300 eV, a smearing of 0.15 eV, steps of 10 fs and a loose convergence of the electrons. It then relaxed the atoms and the volume at 0 K, with its usual datasets. One cell's values scatter about the glass's. The load was chosen to bring six trial glasses near their measured densities when a learned potential cooled them. So fast a quench leaves more disorder than a real glass has, and the composition may really crystallise or unmix. The DFT code calculated the cells in r²SCAN+rVV10 at Γ, without spin. A cell counts as relaxed if no force is over 0.15 eV/Å. A learned potential proposes how the ions follow a strain or a field, and directions in which it slides are pinned. That can leave one cell's modulus a fifth too high. The moduli are Voigt's averages, an upper bound. Neighbours are counted within 0.4 Å of the sum of their covalent radii but not across four-membered rings, and their means are over the atoms. The mean bond length averages each kind of bond's median. The formation energy is from the elements' crystals, in the same build and at the same cutoff but on their own k-meshes, with no correction. The electrons' responses are plain r²SCAN's. ε∞ and the Born charges are by perturbation theory, on a shifted 2×2×2 mesh. The spectrum is the DFT code's, of independent electrons on a 2×2×2 mesh, with the empty bands raised by HSE06's shift. Tauc's line is fitted where α is 100,000 to 400,000 per cm. The index is at 1550 nm, from that spectrum alone. The index leaves out the defects' absorption, below the Tauc gap or under 0.25 eV in r²SCAN. From that cut up to the foot of the range of Tauc's fit, or to 0.2 eV above the cut if that is higher, ε₂ is capped by a curve of Tauc's form, (1 − cut/E)², which is scaled to meet the spectrum there, so that ε₂ falls to zero with no step. That shape is a choice. The cut, and the share of ε₂ that the cap keeps, are the whole glass's. A nearly gapless cell's index can be a fifth from the others'. In plain r²SCAN this cell's gap is 0.84 eV at Γ, but 0.79 eV on the spectrum's mesh, so a gap at Γ overstates its band gap.", "check_against_measurements": "None of these values has been checked against measurements.", "atoms_in_the_cell": {"Sb": 16, "Se": 35, "Te": 46}, "density_g_per_cm3": 5.274, "youngs_modulus_gpa": null, "mean_coordination": 2.351, "mean_bond_length_angstrom": 2.689, "formation_energy_ev_per_atom": 0.002, "static_dielectric_constant": 23.066, "refractive_index": 3.654, "tauc_gap_ev": null, "bulk_modulus_gpa": null, "shear_modulus_gpa": null, "electronic_dielectric_constant": 12.695, "hse06_gap_between_levels_at_gamma_ev": 1.198, "failures": [], "structure_relaxed_by_dft": {"cubic_cell_side_angstrom": 14.935, "positions_angstrom": {"Sb": [[9.698, 12.828, 0.19], [3.244, 10.401, 2.262], [10.965, 11.214, 9.695], [7.4, 10.908, 9.45], [2.878, 6.525, 5.022], [9.872, 9.044, 14.87], [0.685, 7.216, 9.191], [14.355, 3.739, 10.383], [3.318, 0.718, 4.223], [0.257, 0.174, 2.001], [4.021, 9.539, 8.823], [11.081, 2.649, 4.59], [3.089, 2.646, 0.84], [14.566, 11.408, 0.765], [5.689, 10.07, 5.162], [14.845, 3.967, 3.641]], "Se": [[1.741, 4.989, 10.396], [7.447, 11.601, 14.61], [0.13, 6.147, 2.145], [9.721, 8.674, 4.655], [8.936, 11.863, 11.263], [14.913, 2.69, 1.272], [11.756, 7.248, 0.236], [9.408, 14.491, 13.133], [0.294, 8.977, 0.161], [4.754, 12.08, 3.499], [1.781, 9.884, 11.586], [0.728, 0.553, 4.562], [9.425, 5.368, 6.21], [11.253, 11.089, 13.979], [2.806, 0.052, 1.296], [7.871, 4.688, 11.842], [3.814, 5.442, 7.236], [14.812, 8.555, 11.351], [5.74, 2.431, 0.893], [5.38, 10.2, 10.928], [5.368, 5.633, 14.573], [1.42, 5.682, 13.869], [5.17, 14.517, 13.29], [3.903, 1.566, 6.721], [0.481, 6.32, 5.949], [3.188, 3.199, 3.383], [1.17, 11.989, 2.756], [3.121, 9.035, 5.519], [10.099, 5.251, 8.458], [13.435, 4.108, 12.806], [9.401, 1.347, 14.723], [13.406, 5.932, 9.205], [9.127, 0.785, 6.858], [12.288, 4.627, 3.475], [9.042, 8.376, 12.493]], "Te": [[10.233, 5.29, 14.611], [11.864, 13.886, 6.419], [6.165, 1.947, 13.369], [6.583, 1.723, 9.733], [13.101, 12.757, 10.727], [5.963, 13.481, 0.554], [6.96, 4.67, 6.162], [7.589, 14.535, 5.12], [13.445, 2.794, 6.835], [9.075, 6.674, 3.158], [0.423, 14.544, 13.356], [2.651, 6.008, 1.134], [12.742, 9.784, 2.165], [3.695, 11.367, 14.545], [12.616, 14.567, 12.895], [11.843, 1.751, 0.527], [8.583, 14.593, 9.111], [2.175, 12.42, 6.431], [2.585, 8.852, 13.876], [13.79, 9.7, 8.511], [8.286, 11.842, 5.836], [14.279, 8.172, 4.049], [6.312, 6.716, 3.261], [6.883, 2.559, 4.287], [11.145, 2.903, 8.758], [6.142, 8.027, 7.511], [8.926, 3.286, 2.632], [9.842, 11.053, 3.667], [5.918, 4.766, 10.24], [3.489, 13.577, 10.353], [6.085, 8.008, 13.997], [9.016, 2.435, 10.962], [1.463, 12.105, 9.093], [13.99, 12.501, 5.227], [4.841, 11.861, 7.254], [11.113, 8.628, 10.956], [8.547, 8.34, 9.019], [11.065, 4.798, 12.043], [13.338, 0.361, 8.255], [2.601, 1.181, 9.88], [11.942, 0.415, 2.988], [12.879, 10.032, 5.917], [1.546, 1.925, 12.395], [2.214, 3.446, 7.018], [3.731, 5.224, 12.419], [6.225, 8.99, 1.689]]}}, "notes_on_the_results": {"why_null": "Values of tauc_gap_ev that aren't known to be sound are left out. Values of youngs_modulus_gpa, bulk_modulus_gpa and shear_modulus_gpa that aren't known to be sound are left out."}, "run_times": ["melt and quench on a learned NEP in LAMMPS, and an anneal on PET-MAD-S 1.6, of which only 4 hot melts are used here, 6 runs (97 to 103 atoms): 973 to 1,121 s each on 4 vCPUs (AMD EPYC).", "r²SCAN+rVV10 dynamics in the DFT code, for one of a quench's four stages, 16 runs (97 to 103 atoms): 179 to 260 s each on one H100.", "r²SCAN+rVV10 relaxation, 4 runs (97 to 103 atoms): 138 to 414 s each on 8 vCPUs (AMD EPYC).", "r²SCAN optical spectrum and HSE06 levels in the DFT code, 4 runs (97 to 103 atoms): 151 to 448 s each on 16 vCPUs (AMD EPYC, Intel Xeon).", "r²SCAN+rVV10 elastic constants in the DFT code, with the ions' moves proposed by the learned potential PET-MAD-S 1.6, 4 runs (97 to 103 atoms): 305 to 466 s each on 16 vCPUs (AMD EPYC, Intel Xeon).", "r²SCAN response to a field in the DFT code, 4 runs (97 to 103 atoms): 25 to 40 s each on one H100.", "r²SCAN+rVV10 force constants in the DFT code, with no result: 127 s on 16 vCPUs (Intel Xeon).", "r²SCAN+rVV10 force constants in the DFT code, along moves proposed by the learned potential PET-MAD-S 1.6, 3 runs (97 to 103 atoms): 178 to 391 s each on 16 vCPUs (Intel Xeon)."]}